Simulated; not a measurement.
{"formula": "Nd4InSbS9", "space_group": "P4_32_12", "property": "formation and cohesive energy", "units": {"formation energy": "eV per atom"}, "notes": ["These energies are for 0 K, without zero-point motion, and without spin–orbit coupling unless their method names it.", "The starting structure is a measured one from the Crystallography Open Database, with 120 atoms in the primitive cell.", "Our PAW files hold the 4f electrons of Nd in the core, as those of a trivalent ion, so its 4f moments and levels are left out unless a method treats that shell by name.", "A method without structure_from relaxed the crystal itself. Its time sums all of its runs on this crystal, with any search of magnetic orders. A method with structure_from starts from that ground state, whose runs its time leaves out, and so does one with relaxed_again_from, which then relaxes the crystal by its own method. Runs on elements and free atoms, which many crystals share, are mostly left out too. Machines differ, so like runs' times can differ severalfold. K-points are counted before symmetry."], "calculated": {"the local density approximation": [{"method": "LDA", "program": "our DFT code", "notes": ["Its PAW files were made for PBE, and in tests two programs' LDA formation energies typically differed by 0.01 eV per atom, and by 0.02 in oxides."], "values": {"formation energy": -1.594}, "vCPU_hours": 24, "longest_run": "Our DFT code, LDA single point with band energies (120 atoms, 9 k-points, bands at 20 k-points): 30 min on 16 vCPUs (Intel Xeon)"}], "GGAs": [{"method": "BLYP", "program": "our DFT code", "values": {"formation energy": -1.563}, "vCPU_hours": 26, "longest_run": "Our DFT code, BLYP single point with band energies (120 atoms, 9 k-points, bands at 19 k-points): 27 min on 16 vCPUs (Intel Xeon)"}, {"method": "PBE", "program": "VASP 6.6.1", "values": {"formation energy": -1.529}}, {"method": "PBE", "program": "our DFT code", "values": {"formation energy": -1.529}, "vCPU_hours": 18, "longest_run": "Our DFT code, PBE relaxation (120 atoms, 9 k-points, 8 steps): 27 min on 16 vCPUs (AMD EPYC)"}, {"method": "PBEsol", "program": "our DFT code", "values": {"formation energy": -1.564}, "vCPU_hours": 16, "longest_run": "Our DFT code, PBEsol single point with band energies (120 atoms, 9 k-points, bands at 20 k-points): 20 min on 16 vCPUs (AMD EPYC)"}, {"method": "PBEsol", "program": "VASP 6.6.1", "values": {"formation energy": -1.566}}, {"method": "revPBE", "program": "our DFT code", "values": {"formation energy": -1.465}, "vCPU_hours": 26, "longest_run": "Our DFT code, revPBE single point with band energies (120 atoms, 9 k-points, bands at 12 k-points): 26 min on 16 vCPUs (Intel Xeon)"}, {"method": "RPBE", "program": "our DFT code", "values": {"formation energy": -1.458}, "vCPU_hours": 18, "longest_run": "Our DFT code, RPBE single point with band energies (120 atoms, 9 k-points, bands at 6 k-points): 21 min on 16 vCPUs (Intel Xeon)"}], "GGAs with dispersion forces": [{"method": "optB88-vdW", "program": "VASP 6.6.1", "values": {"formation energy": -1.67}}, {"method": "PBE+D3", "program": "our DFT code", "values": {"formation energy": -1.613}, "vCPU_hours": 30, "longest_run": "Our DFT code, PBE+D3 relaxation (120 atoms, 9 k-points, 9 steps): 51 min on 16 vCPUs (Intel Xeon)"}, {"method": "revPBE+D3", "program": "our DFT code", "values": {"formation energy": -1.653}, "vCPU_hours": 19, "longest_run": "Our DFT code, revPBE+D3 relaxation (120 atoms, 9 k-points, 9 steps): 21 min on 16 vCPUs (Intel Xeon)"}, {"method": "rVV10", "program": "VASP 6.6.1", "values": {"formation energy": -1.613}}, {"method": "vdW-DF2", "program": "VASP 6.6.1", "values": {"formation energy": -1.68}}], "meta-GGAs": [{"method": "LAK", "program": "VASP 6.6.1", "values": {"formation energy": -1.803}}, {"method": "r²SCAN", "program": "our DFT code", "values": {"formation energy": -1.791}, "notes_on_the_results": {"notes": ["Spin–orbit coupling: no result, so neither the bands nor the formation energy is corrected for it."]}}, {"method": "r²SCAN", "program": "VASP 6.6.1", "values": {"formation energy": -1.799}}, {"method": "r²SCAN+D3", "program": "our DFT code", "values": {"formation energy": -1.821}, "vCPU_hours": 5.2, "longest_run": "Our DFT code, r²SCAN+D3 single point (120 atoms, 16 k-points): 4.6 min on 16 vCPUs (AMD EPYC)"}, {"method": "r²SCAN+D4", "program": "our DFT code", "values": {"formation energy": -1.817}, "vCPU_hours": 3.9, "longest_run": "Our DFT code, r²SCAN+D4 relaxation (120 atoms, 9 k-points, 7 steps): 5.2 min on 16 vCPUs (Intel Xeon)"}, {"method": "r²SCAN+rVV10", "program": "our DFT code", "values": {"formation energy": -1.813}, "notes_on_the_results": {"notes": ["Spin–orbit coupling: no result, so neither the bands nor the formation energy is corrected for it."]}}, {"method": "SCAN", "program": "VASP 6.6.1", "values": {"formation energy": -1.78}}], "hybrid functionals": [{"method": "HSE06", "program": "our DFT code", "values": {"formation energy": -1.721}, "notes_on_the_results": {"notes": ["Spin–orbit coupling: no result, so neither the bands nor the formation energy is corrected for it."]}}, {"method": "HSE06+D3", "program": "our DFT code", "values": {"formation energy": -1.812}, "vCPU_hours": 261, "longest_run": "Our DFT code, HSE06+D3 relaxation (120 atoms, 2 k-points, 8 steps): 6.4 h on 32 vCPUs (Intel Xeon)"}, {"method": "HSEsol", "program": "our DFT code", "values": {"formation energy": -1.75}, "vCPU_hours": 348, "longest_run": "Our DFT code, HSEsol relaxation (120 atoms, 2 k-points, 8 steps): 7.9 h on 32 vCPUs (Intel Xeon)"}, {"method": "PBE0", "program": "our DFT code", "values": {"formation energy": -1.747}, "vCPU_hours": 207, "longest_run": "Our DFT code, PBE0 relaxation (120 atoms, 2 k-points, 6 steps): 5.6 h on 32 vCPUs (Intel Xeon)"}, {"method": "r²SCAN0", "program": "our DFT code", "values": {"formation energy": -1.912}, "vCPU_hours": 192, "longest_run": "Our DFT code, r²SCAN0 relaxation (120 atoms, 2 k-points, 6 steps): 5.1 h on 32 vCPUs (Intel Xeon)"}, {"method": "r²SCANh", "program": "our DFT code", "values": {"formation energy": -1.841}, "vCPU_hours": 165, "longest_run": "Our DFT code, r²SCANh relaxation (120 atoms, 2 k-points, 4 steps): 4.3 h on 32 vCPUs (Intel Xeon)"}]}, "without_a_value": [{"methods": ["B3LYP in our DFT code", "BEEF-vdW in VASP", "rev-vdW-DF2 in VASP", "optB86b-vdW in VASP", "vdW-DF-cx in VASP", "vdW-DF3-opt2 in VASP", "MS2 in VASP"], "why": "It gave no result. It was stopped before it finished."}, {"methods": ["HSE06 in VASP"], "why": "Our set-up doesn't run it."}, {"methods": ["AM05 in VASP"], "why": "It ran, and gave no value of this that we count. Its report says: Elemental S couldn't be calculated in AM05, so there is no formation energy."}, {"methods": ["r²SCAN in ABINIT"], "why": "Our set-up doesn't run it."}, {"methods": ["r²SCAN-L in VASP"], "why": "Our set-up doesn't run it."}, {"methods": ["OFR2 in VASP"], "why": "Our set-up doesn't run it."}], "notes_on_the_results": {"notes_on_several_methods": [{"methods": ["PBE+D3", "revPBE+D3", "rVV10", "r²SCAN+D3", "r²SCAN+D4", "HSE06+D3"], "note": "Its formation energy is from double hcp Nd (space group P6_3/mmc), fcc In (space group Fm-3m, not its usual form), rhombohedral Sb (space group R-3m) and orthorhombic S₈ (space group Fddd)."}]}}